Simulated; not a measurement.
{"formula": "LiCrPO4", "space_group": "P2_1/m", "property": "relaxed structure and formation energy", "method": {"name": "r²SCAN+U (U = 1 eV on Cr)", "program": "dft", "known_error": "On oxides and halides with a U in our tests, it missed measured formation enthalpies by 0.03 eV per atom and volumes by 1% on average. Its competing phases and elements may have used any of our builds. Put on one zero, their energies agreed within 0.13 meV per atom in nine of ten, but about one magnetic run in fifty ended in another state."}, "notes": ["A learned potential took the relaxation's first steps, and DFT finished it. No distortion of lower symmetry was looked for, except any that an order of spins or orbitals brings, so the crystal may be unstable against one.", "The hull is built from a list of measured and predicted phases of these elements, in the same method. Most of those were relaxed by a learned potential and then loosely by DFT, which in a few left the potential's cell as it was.", "The energies of the metals with a U, and of O₂, F₂ and Cl₂, each have a shift that is fitted to measured formation enthalpies.", "A label such as O1 counts that element's sites, in the structure's order.", "The formation energy is relative to bcc Li, Cr's fitted energy, black P (measured enthalpies usually start from red P or else from white P, which lies higher) and O₂'s fitted energy.", "Its gap is called direct or indirect in the zone of the magnetic cell, which is twice as large as the crystal's primitive cell and folds its bands.", "In our tests on oxides, the gap in r²SCAN with a U missed measured ones by 0.5 eV on average, and was about as often too wide as too narrow.", "r²SCAN+U can choose the wrong magnetic order, or give one to a crystal that really has none.", "With a U, an order of the d orbitals can distort a crystal far more than it really does."], "caution": "Some of these results are doubtful; see the notes after them.", "values": {"formation_energy_eV_per_atom": -2.414, "energy_above_hull_meV_per_atom": 45, "band_gap_eV": 2.4, "gap_is_direct": false, "least_direct_gap_eV": 2.42, "density_g_per_cm3": 3.48, "volume_Å3_per_atom": 10.48, "magnetic_order": "antiferromagnetic", "kind_of_order_is_decided_in_this_method": true, "net_moment_μB_per_formula_unit": 0.0, "dimensions_of_bonding": 3, "is_polar": false, "nearest_neighbours_Å": {"P–O": 1.53, "Li–O": 1.93, "Cr–O": 2.03}, "neighbours": {"Li": "4 O (1 at 1.93, 2 at 1.96 and 1 at 2.34 Å) [LiO₄, with angles of 70, 105, 112 and 133°]", "Cr": "6 O (2 at 2.03, 2 at 2.07 and 2 at 2.52 Å) [CrO₆ octahedron, uneven bonds, angles 84 to 96°]", "P": "4 O (3 at 1.53 and 1 at 1.58 Å)", "O1": "1 P at 1.58 Å, 2 Cr at 2.07 Å and 1 Li at 2.34 Å", "O2": "1 P at 1.53 Å, 1 Li at 1.93 Å and 2 Cr at 2.52 Å", "O3": "1 P at 1.53 Å, 1 Li at 1.96 Å and 1 Cr at 2.03 Å"}, "shortest_distances_of_other_pairs_Å": {"Cr–Cr": 3.05, "Li–Cr": 3.16}, "lowest_mixture_of_other_formulas": [{"formula": "Li3Cr2(PO4)3", "space_group": "R-3", "share_of_atoms": 0.667, "formation_energy_eV_per_atom": -2.554, "structure_is_from": "the Materials Project"}, {"formula": "Cr2O3", "space_group": "R-3c", "share_of_atoms": 0.191, "formation_energy_eV_per_atom": -2.375, "structure_is_from": "the Materials Project"}, {"formula": "Li3PO4", "space_group": "Pmn2_1", "share_of_atoms": 0.114, "formation_energy_eV_per_atom": -2.662, "structure_is_from": "the Materials Project"}, {"formula": "P", "share_of_atoms": 0.029}], "energy_above_that_mixture_meV_per_atom": 45}, "structure": {"cell": {"a": 4.814, "b": 6.107, "c": 5.319, "beta": 110.18}, "sites": [["Li", "2e", 0.2995, 0.25, 0.639], ["Cr", "2a", 0, 0, 0], ["P", "2e", 0.6318, 0.25, 0.3274], ["O", "2e", 0.2836, 0.25, 0.1944], ["O", "2e", 0.6977, 0.25, 0.6296], ["O", "4f", 0.2435, 0.544, 0.7603]], "relaxed_in": "r²SCAN+U (U = 1 eV on Cr)", "before_relaxation": {"source": "a calculated one from the Materials Project", "space_group": "Cmcm", "cell": {"a": 5.764, "b": 8.308, "c": 6.301}, "sites": [["Li", "4c", 0, 0.3337, 0.25], ["Cr", "4a", 0, 0, 0], ["P", "4c", 0, 0.6495, 0.25], ["O", "8f", 0, 0.2447, 0.5479], ["O", "8g", 0.2161, 0.535, 0.25]]}}, "notes_on_the_results": {"notes": ["The crystal's relaxation began in space group Cmcm with 14 atoms in the primitive cell, and didn't keep that symmetry.", "Through its 4 O, Li shares an edge with 1 P, and corners with 6 Cr and 2 P. Through its 6 O, Cr shares edges with 2 Cr, and corners with 6 Li and 6 P. Through its 4 O, P shares an edge with 1 Li, and corners with 2 Li and 6 Cr.", "Another structure of this formula, one from the Materials Project in space group Pnma, is level with the crystal, and has nearly the same volume.", "In rougher runs, whose k-points may differ, another magnetic order lies only 1.1 meV per Cr above the one that is given, and has a gap in r²SCAN+U that is about 0.4 eV narrower.", "Occupations of the d shells' natural orbitals, out of 1 for each spin, with U = 1 eV on Cr: Cr, majority 0.99 × 3, 0.95, 0.21 and minority 0.16, 0.07, 0.05, 0.04 × 2.", "The electrons with a U may settle in several states, and this is the lowest that a search found in this cell. The orbitals with a U have less symmetry than the starting structure, and the atoms were free to follow."]}, "run_times": {"relaxation_and_ground_state": ["r²SCAN+U single point, 25 runs (spin-polarised): from 8 s (14 atoms, 60 k-points) to 3.8 min (28 atoms, 126 k-points) on 4 vCPUs, summing to 14 min.", "r²SCAN+U single point, 16 runs (28 atoms, spin-polarised, light settings): from 4 s (32 k-points) to 22 s (36 k-points) on 16 vCPUs, summing to 2.1 min.", "r²SCAN+U search for the lowest filling of the orbitals, 3 runs (spin-polarised, light settings): from 14 s (28 atoms, 12 k-points) to 30 s (14 atoms, 20 k-points) on 4 vCPUs (Intel Xeon), summing to 61 s.", "r²SCAN+U relaxation, 4 runs (spin-polarised): from 10 s (14 atoms, 60 k-points, 6 steps) to 99 s (28 atoms, 36 k-points, 9 steps) on 4 vCPUs, summing to 3.6 min.", "r²SCAN+U relaxation, 2 runs (28 atoms, 36 k-points, spin-polarised): 4 s (2 steps) and 7 s (12 steps) on one H100 GPU.", "r²SCAN+U single point with band energies, 2 runs (28 atoms, 126 k-points, spin-polarised): 77 s (bands at 88 k-points) and 88 s (bands at 10 k-points) on 4 vCPUs.", "Together these used 2.0 vCPU-hours and 10 s of an H100."]}}